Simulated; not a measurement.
{"formula": "CaMg2(PO4)2", "space_group": "P-3", "property": "large polarons", "method": {"name": "r²SCAN, by Fröhlich's model and Feynman's solution of it, from the band masses, the Born charges and the vibrations at Γ", "program": "dft", "known_error": "In our tests on six simple semiconductors and halides, the electrons' coupling lay within 20% of the value that follows from measurements in five (listed by Devreese, arXiv:cond-mat/0004497) and was half of it in CuCl (whose measured phonon we took from memory), and holes, edges of d or f bands and compounds of Pb, Bi or Po weren't tested."}, "notes": ["Masses are in electron masses, at the polar phonons' energy from each band edge, and α is the Fröhlich coupling. The model leaves out short-range forces, which can trap a carrier whatever its α.", "Here k is in the reciprocal vectors of the cell that is given.", "The remaining notes are on the crystal's structure and ground state.", "The gap in r²SCAN is typically 20 to 30% too narrow, by our tests."], "values": {"electron_frohlich_coupling": 3.19, "electron_polaron_binding_meV": 186, "electron_polaron_mass_m_e": 1.0, "hole_frohlich_coupling": null, "hole_polaron_binding_meV": null, "hole_polaron_mass_m_e": null, "mean_longitudinal_polar_phonon_meV": 56}, "structure": {"cell": {"a": 5.152, "c": 7.576}, "sites": [["Ca", "1a", 0, 0, 0], ["Mg", "2d", "1/3", "2/3", 0.2958], ["P", "2d", "1/3", "2/3", 0.7439], ["O", "2d", "1/3", "2/3", 0.5448], ["O", "6g", 0.0411, 0.3946, 0.8137]], "relaxed_in": "r²SCAN", "starting_structure": "a calculated one, made by putting other elements into a structure from the Materials Project or the Crystallography Open Database and relaxing it with the learned potential PET-OMat"}, "ground_state": {"method": "r²SCAN", "program": "dft", "energy_above_hull_meV_per_atom": 26, "magnetic_order": "none"}, "notes_on_the_results": {"notes": ["ε∞ is 2.40 and ε₀ is 6.71, and 1/ε∞ − 1/ε₀, as a mean over directions, is 0.265. The longitudinal polar modes that screen most lie between 13 and 150 meV. One mean stands for them only roughly.", "Electrons, at Γ: the conductivity mass is 0.51, and α uses ⟨√m⟩² = 0.51. Summed over the polar modes, α is 3.19, and with a mean phonon of 56 meV the length √(ħ/2mω) is 11.6 Å. The polaron is bound by 186 meV, and its mass is 1.0.", "Holes, at Γ: the conductivity mass is 5.8, and α uses ⟨√m⟩² = 6.2, over 2 bands. Summed over the polar modes, α is 11.38, and with a mean phonon of 55 meV the length √(ħ/2mω) is 3.4 Å. The polaron is bound by 910 meV, and its mass is 3800. With the band's anisotropy, the coupling is taken to add to the polaron's mass as α = 14.35 would in a round band. The bands' mixing, which is left out, would make the polaron heavier. By direction and band, the masses run from about 2.5 to 29 or more, so one mass stands for them only roughly. The polaron's binding and mass are unsure, since so strongly coupled a carrier may well trap itself and hop, which a large polaron's model doesn't describe. None of these numbers for the holes counts as a value, since in r²SCAN another valley at a point near k = (0.67, −0.33, 0.03), or a flat stretch of the band, lies within 0.05 eV of their edge, and the model leaves that out."]}, "run_times": {"this_property": ["r²SCAN DFPT Γ-point phonons, permittivity and Born charges with their ground state (13 atoms, 75 k-points, further k-points of its own for the field's response): 27 s on 16 vCPUs (Intel Xeon).", "r²SCAN single point with band energies, 4 runs (13 atoms, 75 k-points): from 11 s to 19 s (both of those: bands at 21 k-points) on 4 vCPUs (Intel Xeon), summing to 63 s.", "Together these used 11 vCPU-minutes."]}}